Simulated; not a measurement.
{"formula": "Cu3NiSe4", "space_group": "P-43m", "property": "magnetic ground state among collinear orders", "method": {"name": "r²SCAN", "program": "dft", "known_error": "On metals of V to Ni other than oxides and halides in our tests, it told rightly whether a magnet has a net moment or is an antiferromagnet in 82 of 96, made strong magnets' net moments 14% too large on average, and gave moments to 13 of 22 that have no magnetic order. Its competing phases and elements may have used any of our builds. Put on one zero, their energies agreed within 0.13 meV per atom in nine of ten, but about one magnetic run in fifty ended in another state."}, "notes": ["The moments are spins alone, and a site's is that within a sphere whose radius is about 0.4 of its atom's shortest bond.", "Plain r²SCAN's moments in the antiferromagnetic metals that we tested were about right where the measured ones are large, but 1 to 2 μB too high where those are about 2 μB or less. Plain r²SCAN also gives moments, small or large, to many metals that have no magnetic order.", "Without a U, r²SCAN can turn an insulating sulfide or selenide with moments into a metal, as r²SCAN did GaV₄S₈ in our tests, though most such metals had no gap in HSE06 either."], "caution": "Some of these results are doubtful; see the notes after them.", "structure": {"cell": {"a": 5.42}, "sites": [["Cu", "3c", 0, 0.5, 0.5], ["Ni", "1a", 0, 0, 0], ["Se", "4e", 0.2444, 0.2444, 0.2444]], "relaxed_in": "r²SCAN", "starting_structure": "a calculated one from the Alexandria database"}, "values": {"magnetic_order": "antiferromagnetic", "kind_of_order_is_decided_in_this_method": true, "net_moment_μB_per_formula_unit": 0.0, "site_moments_μB": {"Ni": [0.87, -0.87], "Se": [0.04, -0.04]}, "list_of_orders": [{"order": "the ground state's order (spins opposed in 2/3 of the Ni–Ni pairs at 5.41 Å)", "energy_meV_per_magnetic_atom": -22}, {"order": "spins opposed in 1/3 of the Ni–Ni pairs at 5.41 Å", "energy_meV_per_magnetic_atom": -5.6}, {"order": "parallel spins (0.7 μB on Ni)", "energy_meV_per_magnetic_atom": 0}, {"order": "spins opposed in all of the Ni–Ni pairs at 5.41 Å (0.6 μB on Ni)", "energy_meV_per_magnetic_atom": 1.2}]}, "ground_state": {"method": "r²SCAN", "program": "dft", "energy_above_hull_meV_per_atom": 47}, "notes_on_the_results": {"notes": ["By their coarse meshes of k-points, the list's energies can be several meV off.", "Spins are opposed in 2/3 of the Ni–Ni pairs at 5.42 Å and in 2/3 at 7.66 Å. The spins form alternating (110) layers, 3.8 Å apart.", "This is the lowest state found from nine collinear starts. The list's distances and energies, per Ni, are from rougher runs with fewer k-points, on the structure relaxed from parallel spins. With the two compared states relaxed and with the full k-points, this state lies 27 meV per Ni below parallel spins. The list leaves out the state without moments, which lies at +16.6.", "In its magnetic order, a distortion strains the crystal by up to 1.1%, which is averaged out in the structure that is given."]}}